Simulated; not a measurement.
{"formula": "Sc3ZrP4", "space_group": "Cmmm", "property": "electric field gradients and quadrupole couplings", "method": {"name": "r²SCAN", "program": "dft", "known_error": "In our tests on 74 crystals, 83 quadrupole couplings of various elements lay typically 10% from the measured ones, and within 25% four times in five, though small ones can be far off."}, "notes": ["The gradients are for atoms at rest. Vzz is the tensor's principal value of largest size. A coupling is the size of eQVzz/h, for the isotope's tabulated quadrupole moment Q (Stone, IAEA, INDC(NDS)-0833, 2021). A site's number counts its element's sites in the structure's order."], "caution": "Some of these results are doubtful; see the notes after them.", "structure": {"cell": {"a": 7.508, "b": 10.605, "c": 3.749}, "sites": [["Sc", "2a", 0, 0, 0], ["Sc", "4f", 0.25, 0.25, 0.5], ["Zr", "2b", 0.5, 0, 0], ["P", "4h", 0.2498, 0, 0.5], ["P", "4i", 0, 0.2501, 0]], "relaxed_in": "r²SCAN", "starting_structure": "a calculated one from the Alexandria database"}, "values": {"sites": {"Sc1": {"Vzz_1e21_V_per_m2": 0.26, "asymmetry": 0.51, "Vzz_axis": "along a", "isotope": "45Sc", "quadrupole_coupling_size_MHz": 1.38, "highest_NQR_line_MHz": 0.288}, "Sc2": {"Vzz_1e21_V_per_m2": 0.28, "asymmetry": 0.61, "Vzz_axis": "at 34° to its shortest bond (to P)", "isotope": "45Sc", "quadrupole_coupling_size_MHz": 1.47, "highest_NQR_line_MHz": 0.302}, "Zr": {"Vzz_1e21_V_per_m2": 0.72, "asymmetry": 0.37, "isotope": "91Zr", "quadrupole_coupling_size_MHz": 3.05, "highest_NQR_line_MHz": 0.893}, "P1": {"Vzz_1e21_V_per_m2": 0.05, "asymmetry": 0.44}, "P2": {"Vzz_1e21_V_per_m2": 0.02}}}, "ground_state": {"method": "r²SCAN", "program": "dft", "energy_above_hull_meV_per_atom": 0, "magnetic_order": "none"}, "notes_on_the_results": {"notes": ["At Zr, P1 and P2, a coarser mesh of k-points may change the gradient by up to a quarter, or by 0.04 × 10²¹ V/m² where it is small.", "At P2 the asymmetry comes out as 0.11. Only Vzz is given as a value, and it shows only that the gradient is near zero, since in a metal so small a one may be mostly the k-mesh's noise."]}, "run_times": {"this_property": ["r²SCAN single point with electric field gradients, 2 runs (8 atoms): 9 s (1,296 k-points) and 16 s (2,662 k-points) on 16 vCPUs (AMD EPYC)."]}}